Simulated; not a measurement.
{"formula": "CuMoTeO6", "space_group": "P2_12_12", "property": "orbital make-up of the electronic states", "method": {"name": "r²SCAN+U+rVV10 (U = 3 eV on Cu and 2.7 eV on Mo), with Löwdin's projections of the states", "program": "our DFT code", "known_error": "In our tests on eleven compounds of Cr to Ni, VASP's U, which acts on other orbitals than our DFT code's, gave the d states 1 to 9 points more of the valence edge, in one made the lowest empty state another band's, and moved the d states' centre up by up to 0.4 eV and the anion's p down by up to 0.6 in the five where those were compared, while another choice of orbitals often changes a share by 10 to 60% of itself."}, "notes": ["Our DFT code projects the states on free atoms' orbitals, made orthogonal by Löwdin's method, and our own script averages over energy, so counts and shares are approximate.", "A shell's centre is the mean energy of the middle 80% of its filled states, over all its element's atoms, and its marks are the means around their 10% and 90% points. Its count includes its share of the bonds, so a formally empty shell has one too.", "What a shell has below the lowest energy that is counted, as in the 2s bands of N, O and F, is left out, so its count can be short.", "Energies are from the valence-band top, and states are counted down to −12 eV, or −17 for Te 5s. A shell may have gaps between its marks, so its centre is a mean and needn't be a level. Weight in a distant band can pull a mark far out, and the centre too.", "The U lowers the filled states of the shell that it acts on and raises the empty ones, so these figures depend on its size.", "The shares of the highest filled and the lowest empty state are means over any states that are degenerate with them. Those within 0.3 eV can differ, since a flatter band nearby can outweigh that state.", "The rest of the states lies in shells that aren't named, such as most elements' outer s, or in no orbital, as between the atoms. Most metals' empty p shells aren't projected on, so their neighbours' counts and shares take in part of that weight.", "These states are calculated without spin–orbit coupling, which would split Te 5p.", "The remaining notes are on the crystal's structure and ground state.", "In our tests on ten oxides and oxychlorides of divalent Cu, the gap in r²SCAN with a U missed measured ones by 0.4 eV on average, and was from 1.0 too narrow to 0.4 too wide.", "r²SCAN+U+rVV10 can choose the wrong magnetic order, or give one to a crystal that really has none."], "caution": "The crystal's structure or ground state is in some doubt; see the notes after the results.", "structure": {"cell": {"a": 4.909, "b": 5.383, "c": 8.714}, "sites": [["Cu", "2a", 0, 0, 0.0293], ["Mo", "2b", 0, 0.5, 0.6964], ["Te", "2b", 0, 0.5, 0.2481], ["O", "4c", 0.1415, 0.2856, 0.576], ["O", "4c", 0.2158, 0.1641, 0.2022], ["O", "4c", 0.2512, 0.1571, 0.8868]], "relaxed_in": "r²SCAN+U+rVV10 (U = 3 eV on Cu and 2.7 eV on Mo)", "starting_structure": "a calculated one from the Open Quantum Materials Database"}, "values": {"filled_shells": {"Cu 3d": {"electrons_per_atom": 9.2, "centre_eV": -3.28, "lower_mark_eV": -5.5, "upper_mark_eV": -1.2}, "Mo 4d": {"electrons_per_atom": 3.4, "centre_eV": -4.4, "lower_mark_eV": -6.1, "upper_mark_eV": -2.6}, "Te 5s": {"electrons_per_atom": 1.4, "centre_eV": -8.04, "lower_mark_eV": -10.1, "upper_mark_eV": -0.8}, "Te 5p": {"electrons_per_atom": 1.8, "centre_eV": -4.41, "lower_mark_eV": -6.5, "upper_mark_eV": -1.0}, "O 2p": {"electrons_per_atom": 4.9, "centre_eV": -3.01, "lower_mark_eV": -5.8, "upper_mark_eV": -0.8}}, "shares_within_0.3_eV_of_the_valence_band_top_percent": {"O 2p": 63, "Cu 3d": 26, "Te 5p": 4, "Te 5s": 3, "Mo 4d": 1, "the rest": 3}, "shares_within_0.3_eV_of_the_conduction_band_bottom_percent": {"Cu 3d": 65, "O 2p": 20, "Mo 4d": 5, "Te 5p": 3, "the rest": 6}, "shares_of_the_highest_filled_state_percent": {"O 2p": 62, "Cu 3d": 34, "the rest": 3}, "shares_of_the_lowest_empty_state_percent": {"Cu 3d": 64, "O 2p": 18, "Mo 4d": 10, "Te 5p": 2, "the rest": 6}, "other_spins_edge_below_the_valence_band_top_eV": 0.21, "other_spins_edge_above_the_conduction_band_bottom_eV": 0.9, "top_and_bottom_have_opposite_spins": false}, "ground_state": {"method": "r²SCAN+U+rVV10", "program": "our DFT code", "energy_above_hull_meV_per_atom": 22, "magnetic_order": "ferromagnetic", "kind_of_order_is_decided_in_this_method": false}, "notes_on_the_results": {"notes": ["The remaining notes are on the crystal's structure and ground state.", "The magnetic order is undecided, since the lowest states are too close to rank with confidence.", "The gap depends on the order: in r²SCAN+U+rVV10 and on the same k-points, another state, with opposed spins and no net moment, has a gap that is 0.06 eV wider.", "The electrons with a U may settle in several states, and this is the lowest that a search found in this cell."]}, "run_times": {"this_property": ["Our DFT code, r²SCAN+U+rVV10 single point with density of states (18 atoms, 75 k-points, 847-point k-mesh for the density of states, spin-polarised): 83 s on 16 vCPUs (AMD EPYC)."]}}